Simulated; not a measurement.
{"formula": "Y3Al2Sn2", "space_group": "Immm", "property": "orbital make-up of the electronic states", "method": {"name": "r²SCAN, with Löwdin's projections of the states", "program": "our DFT code", "known_error": "In our tests on 61 crystals, our DFT code and VASP agreed within 0.05 eV on a centre and 1 point on a share nine times in ten, but another choice of orbitals often changes a share by 10 to 60% of itself, and typically moves a centre by 0.1 eV, or by 0.3 for an early metal's d and 0.7 for a metal's p."}, "notes": ["Our DFT code projects the states on free atoms' orbitals, made orthogonal by Löwdin's method, and our own script averages over energy, so counts and shares are approximate.", "A shell's centre is the mean energy of the middle 80% of its filled states, over all its element's atoms, and its marks are the means around their 10% and 90% points. Its count includes its share of the bonds, so a formally empty shell has one too.", "Energies are from the Fermi level, and states are counted down to −17 eV. A shell may have gaps between its marks, so its centre is a mean and needn't be a level. Weight in a distant band can pull a mark far out, and the centre too.", "Densities of states are of both spins, and are converged to about 5%, except beside narrow peaks and in dips. Those at the Fermi level are averaged over about 0.1 eV, so beside a steep edge they take in its tail.", "The rest of the states lies in shells that aren't named, such as most elements' outer s, or in no orbital, as between the atoms. Most metals' empty p shells aren't projected on, so their neighbours' counts and shares take in part of that weight.", "The d shell of Y is wide enough to take in part of the neighbours' states, so its weight in the filled states and at the Fermi level can be too high.", "These states are calculated without spin–orbit coupling, which would split Sn 5p."], "values": {"filled_shells": {"Y 4d": {"electrons_per_atom": 2.1, "centre_eV": -1.7, "lower_mark_eV": -5.8, "upper_mark_eV": -0.2}, "Al 3p": {"electrons_per_atom": 2.3, "centre_eV": -2.85, "lower_mark_eV": -7.3, "upper_mark_eV": -0.7}, "Sn 5s": {"electrons_per_atom": 1.2, "centre_eV": -7.92, "lower_mark_eV": -9.1, "upper_mark_eV": -4.4}, "Sn 5p": {"electrons_per_atom": 3.0, "centre_eV": -2.56, "lower_mark_eV": -5.0, "upper_mark_eV": -1.2}}, "states_at_the_fermi_level_per_eV_per_atom": 0.59, "mean_states_per_eV_per_atom_in_ranges_from_the_fermi_level": {"−1.5 to 0 eV": 0.56, "−0.3 to 0 eV": 0.73, "0 to 0.3 eV": 0.46, "0 to 1.5 eV": 0.39}, "shares_at_the_fermi_level_percent": {"Y 4d": 73, "Al 3p": 12, "Sn 5p": 8, "the rest": 6}, "states_at_the_fermi_level_per_eV_per_atom_of_its_element": {"Y 4d": 1.01, "Al 3p": 0.25, "Sn 5s": 0.009, "Sn 5p": 0.16}}, "structure": {"cell": {"a": 4.25, "b": 4.374, "c": 19.123}, "sites": [["Y", "2a", 0, 0, 0], ["Y", "4j", 0.5, 0, 0.1848], ["Al", "4i", 0, 0, 0.4355], ["Sn", "4j", 0.5, 0, 0.3501]], "relaxed_in": "r²SCAN", "starting_structure": "a calculated one from the Alexandria database"}, "ground_state": {"method": "r²SCAN", "program": "our DFT code", "energy_above_hull_meV_per_atom": 58, "magnetic_order": "none"}, "notes_on_the_results": {"notes": ["Within 1.5 eV of the Fermi level the density of states, per eV and atom and averaged over about 0.1 eV, is highest (0.79) at the lower end of that range. Within 1.5 eV of the Fermi level it is lowest (0.28) at +1.15 eV."]}, "run_times": {"this_property": ["Our DFT code, r²SCAN single point with density of states (7 atoms, 9×9×9 k-mesh, 16×16×16 k-mesh for the density of states): 24 s on 16 vCPUs (AMD EPYC)."]}}